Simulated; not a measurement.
{"formula": "CsFeAlH6", "space_group": "P312", "property": "band gap", "method": {"name": "HSE06, without phonons or spin–orbit coupling, but for the values that name the coupling", "program": "dft", "known_error": "In our tests on eight compounds of Cr, Fe, Co or Ni without moments, HSE06's gap was always wider than the measured one, by 0.5 to 2.3 eV, about as much as it lay above plain r²SCAN's."}, "notes": ["If this gap lies between the filled and the empty d levels of Fe, HSE06 may overstate it, since in pyrite it sets such levels over 1 eV farther apart than GW does (Zhang and Jiang, 2021, Front. Chem. 9, 747972).", "HSE06's band edges were sought on its k-mesh, at points where the ground state's bands lie at or near their edges, and where its own levels pointed to a narrower gap. So a place that symmetry doesn't fix is usually taken from those bands, and is only rough.", "Coordinates of k are in the reciprocal axes of the conventional cell."], "values": {"band_gap_eV": 2.98, "gap_type": "indirect", "valence_top_at": "near k = (0.34, 0.32, 0.09)", "conduction_bottom_at": "Γ", "least_direct_gap_eV": 3.17, "least_direct_gap_at": "Γ", "band_gap_with_spin_orbit_eV": 2.94}, "structure": {"cell": {"a": 4.31, "c": 6.563}, "sites": [["Cs", "1a", 0, 0, 0], ["Fe", "1d", "1/3", "2/3", 0.5], ["Al", "1f", "2/3", "1/3", 0.5], ["H", "6l", 0.0392, 0.3809, 0.3516]], "relaxed_in": "r²SCAN", "starting_structure": "a calculated one from the Alexandria database"}, "ground_state": {"method": "r²SCAN", "program": "dft", "energy_above_hull_meV_per_atom": 0, "band_gap_eV": 1.69, "magnetic_order": "none"}, "notes_on_the_results": {"notes": ["The gap with spin–orbit coupling is HSE06's, less the 0.04 eV that the coupling takes from the gap in r²SCAN on this structure."]}, "run_times": {"this_property": ["HSE06 single point with band energies (9 atoms, 81 k-points, bands at 6 k-points): 14 s on 16 vCPUs (AMD EPYC).", "r²SCAN+SOC single point with band energies (9 atoms, 81 k-points, with a search for the band edges over many further k-points): 10 s on 16 vCPUs (AMD EPYC).", "Together these used 6.4 vCPU-minutes.", "Of these, the runs added for a study of the band edges with spin–orbit coupling (methods run: r²SCAN+SOC) used 2.7 vCPU-minutes.", "A calculation may also rest on runs that weren't added for it."]}}